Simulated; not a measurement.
{"formula": "La4Bi2O9", "space_group": "P1", "property": "point defect", "of": {"defect": "Mg on La's site", "site": ["La", "1a", 0, 0, 0]}, "method": {"name": "HSE06 supercell at one k-point, with the atoms held where r²SCAN left them after a search in PBEsol, and corrected for its size", "program": "VASP 6.6.1, with our DFT code for the band gap and the permittivities, and pydefect 0.10.1 for the correction", "known_error": "Only two deep acceptors' levels were checked, which were 0.06 and 0.13 eV deeper than measured; it binds localised holes less deeply than our study in r²SCAN, by up to 2 eV in the widest gaps."}, "notes": ["Only the nearest neighbours are listed, so longer bonds may be left out.", "In such a compound of Bi, HSE06's gap may be too wide as well as too narrow, and the levels' depths err with it.", "The remaining notes are on the crystal's structure and ground state.", "With spin–orbit coupling a gap in r²SCAN is usually too narrow, so it needn't be nearer the real one than the gap without."], "caution": "The crystal's structure or ground state is in some doubt; see the notes after the results.", "structure": {"cell": {"a": 5.815, "b": 5.842, "c": 9.325, "alpha": 108.78, "beta": 93.94, "gamma": 92.45}, "sites": [["La", "1a", 0, 0, 0], ["La", "1a", 0.0092, 0.3597, 0.723], ["La", "1a", 0.0465, 0.6783, 0.3611], ["La", "1a", 0.5638, 0.4941, 0.0176], ["Bi", "1a", 0.4609, 0.8434, 0.7441], ["Bi", "1a", 0.6219, 0.0811, 0.3179], ["O", "1a", 0.1668, 0.598, 0.5796], ["O", "1a", 0.2702, 0.1703, 0.8591], ["O", "1a", 0.2928, 0.7077, 0.9003], ["O", "1a", 0.3832, 0.7468, 0.2599], ["O", "1a", 0.7608, 0.6578, 0.844], ["O", "1a", 0.7666, 0.1747, 0.8648], ["O", "1a", 0.8241, 0.8332, 0.1748], ["O", "1a", 0.837, 0.3302, 0.2028], ["O", "1a", 0.8519, 0.0498, 0.4926]], "relaxed_in": "r²SCAN", "starting_structure": "a calculated one from the Materials Project"}, "values": {"host_band_gap_eV": 3.61, "stable_charges": [0, -1], "further_charges_may_be_stable": true, "transition_levels": [{"charges": "0/-1", "above_valence_band_eV": 0.83, "below_conduction_band_eV": 2.78}]}, "ground_state": {"method": "r²SCAN", "program": "our DFT code", "energy_above_hull_meV_per_atom": 96, "magnetic_order": "none"}, "notes_on_the_results": {"notes": ["Charges from +1 to −1 were calculated, in a supercell of 60 atoms whose images lie 10.6 Å apart. There, at one mean-value k-point, away from Γ, VASP relaxed eleven defect structures with PBEsol, and then, with r²SCAN, the best at each charge that the defect held. A relaxation stops, often at its first step in the second functional, once it is predicted to gain under 4 meV more in the first or 8 meV in the second, and that gain is counted. One that runs out of steps may have up to 50 meV left. The size correction (after Kumagai and Oba) uses a static permittivity of 11 to 25 by axis. Of three sites it is on the one that is lowest at a charge of −1, by 0.23 and 0.25 eV in PBEsol. Its other charges were started only there, and on another site its levels may differ. Of the four sites that La has, only three were calculated.", "VASP then ran HSE06 on three of the defect's structures and on the perfect cell, with the atoms held. Those are the states that were stable in r²SCAN or might become so, and the hybrid hasn't tested any other charge. The valence-band top is the perfect cell's highest level, moved by r²SCAN's step from its k-point to the true top, and the gap of 3.6 eV is HSE06's by our DFT code. These values leave out spin–orbit coupling, which narrows the ground state's gap by 0.13 eV.", "As the Fermi level rises through the gap, the defect's charge goes from 0 to −1. (0/−1) lies 0.83 eV above the valence-band top and 2.78 eV below the conduction-band bottom. No positive state was found to be stable in the gap (but no starting structure put a second hole into the first one's distortion).", "Counting from the valence-band top, the study from r²SCAN's energies, in the same gap, has (0/−1) at 1.11 eV. That study's energy at a charge of 0 isn't plain r²SCAN's, whose self-interaction tends to spread a carrier. The trapped hole's energy is taken from its orbital, as calculated in the same structure without that carrier.", "At a charge of −1, it has 5 O at 2.06 to 2.24 Å, where La had 6 O at 2.28 to 2.50 Å (of which 1 O is now 3.29 Å away), and lies 0.5 Å off the site. At a charge of 0, with one unpaired electron and 67% of the atoms' spin on two O, it has 5 O at 2.07 to 2.19 Å, where La had 6 O at 2.28 to 2.50 Å (of which 1 O is now 3.35 Å away), and lies 0.5 Å off the site.", "With self-interaction taken out, the study in r²SCAN traps a hole 1.11 eV from the valence-band top, at a charge of 0. Methods can differ by half an eV or more on such a carrier, even on one structure.", "Much of the conduction-band bottom lies on La, whose 4f levels r²SCAN misplaces, so the defect's levels are less sure than usual. At a charge of +1, r²SCAN's own state would be stable. It is left out, since this method can't put a further hole's energy on the same footing as the trapped first one's, so the defect may well turn positive.", "The remaining notes are on the crystal's structure and ground state.", "The crystal's relaxation moved far from the starting structure.", "Without spin–orbit coupling, a wide gap in r²SCAN of an oxide of Bi is typically within about 10% of the measured edge of absorption."]}, "run_times": {"this_property": ["Our DFT code, r²SCAN single point (15 atoms, 36 k-points): 20 s on 4 vCPUs (Intel Xeon 6975P-C).", "Our DFT code, HSE06 single point with band energies (15 atoms, 36 k-points, bands at 3 k-points): 2.9 min on 16 vCPUs (AMD EPYC).", "Our DFT code, r²SCAN single point with band energies (15 atoms, 75 k-points, bands at 4 k-points): 68 s on 4 vCPUs (Intel Xeon Platinum 8124M).", "Our DFT code, r²SCAN DFPT Γ-point phonons, permittivity and Born charges with their ground state (15 atoms, 36 k-points, further k-points of its own for the field's response): 65 s on 16 vCPUs (AMD EPYC).", "pydefect, finite-size charge corrections, 22 runs: 2 to 3 s each on 4 vCPUs (AMD EPYC), summing to 60 s.", "Its runs, timed or not, include those on the perfect crystal, and the semilocal search for the defect's structures."]}}